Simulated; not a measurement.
{"formula": "Ag2HgSiS4", "space_group": "I-42m", "property": "point defect", "of": {"defect": "F on S's site"}, "method": {"name": "HSE06 supercell at one k-point, with the atoms held where r²SCAN left them after a search in PBEsol, and corrected for its size", "program": "VASP 6.6.1, with our DFT code for the band gap and the permittivities, and pydefect 0.10.1 for the correction"}, "notes": ["Charges from +1 to −1 were calculated, in a supercell of 48 atoms whose images lie 10.5 Å apart. There, at one mean-value k-point, away from Γ, VASP relaxed twelve defect structures with PBEsol, and then, with r²SCAN, the best at each charge that the defect held. A relaxation stops, often at its first step in the second functional, once it is predicted to gain under 4 meV more in the first or 8 meV in the second, and that gain is counted. One that runs out of steps may have up to 50 meV left. The size correction (after Kumagai and Oba) uses a static permittivity of 9.4 to 15.1 by axis.", "VASP then ran HSE06 on three of the defect's structures and on the perfect cell, with the atoms held. Those are the states that were stable in r²SCAN or might become so, and the hybrid hasn't tested any other charge. The valence-band top is the perfect cell's highest level, moved by r²SCAN's step from its k-point to the true top, and the gap of 1.5 eV is HSE06's by our DFT code. These values leave out spin–orbit coupling, which hardly changes the ground state's gap.", "Only the nearest neighbours are listed, so longer bonds may be left out.", "The remaining notes are on the crystal's structure and ground state.", "r²SCAN puts Cu's and Ag's filled d levels too high, so such a compound's gap is typically 0.6 to 1.1 eV too narrow, and can close."], "caution": "The crystal's structure or ground state is in some doubt; see the notes after the results.", "values": {"host_band_gap_eV": 1.53, "stable_charges": [1, -1], "transition_levels": [{"charges": "+1/-1", "above_valence_band_eV": 1.29, "below_conduction_band_eV": 0.24}]}, "structure": {"cell": {"a": 5.567, "c": 11.573}, "sites": [["Ag", "4d", 0, 0.5, 0.25], ["Hg", "2a", 0, 0, 0], ["Si", "2b", 0, 0, 0.5], ["S", "8i", 0.2155, 0.2155, 0.3873]], "relaxed_in": "r²SCAN", "starting_structure": "a calculated one, made by putting other elements into a structure from the Materials Project or the Crystallography Open Database and relaxing it with the learned potential PET-OMat"}, "ground_state": {"method": "r²SCAN", "program": "our DFT code", "energy_above_hull_meV_per_atom": 10, "magnetic_order": "none"}, "notes_on_the_results": {"notes": ["As the Fermi level rises through the gap, the defect's charge goes from +1 to −1. (+1/−1) lies 1.29 eV above the valence-band top and 0.24 eV below the conduction-band bottom. It takes more than one electron at once (negative U), and there the charge 0 lies 0.22 eV higher by a hydrogen-like estimate.", "Counting from the valence-band top, the study from r²SCAN's energies, in the same gap, has (+1/−1) at 1.12 eV.", "At a charge of +1, it has 1 Si at 1.61 Å, where S had 1 Si at 2.14 Å, 2 Ag at 2.54 Å and 1 Hg at 2.59 Å (of which 2 Ag are now 3.64 Å away and 1 Hg is now 3.40 Å away), and lies 0.7 Å off the site, and 2 Ag atoms have moved 0.7 Å away from the defect's site. At a charge of −1, it has 1 Si at 1.61 Å and 1 Hg at 2.69 Å, where S had 1 Si at 2.14 Å, 2 Ag at 2.54 Å and 1 Hg at 2.59 Å (of which 2 Ag are now 3.26 Å away), and lies 0.9 Å off the site, and one Hg atom has moved 1.6 Å off its site.", "The remaining notes are on the crystal's structure and ground state.", "The crystal lies 10 meV per atom above another structure of this formula, one built by analogy with a form of Cu₂HgSiS₄, in space group Pmn2_1."], "on_the_method": {"known_error": "Twenty donors' levels were 0.13 eV from measured ones on average, but the eight deeper than 0.1 eV were 0.3 off and the worst 1.2."}}, "run_times": {"this_property": ["Our DFT code, HSE06 single point with band energies (8 atoms, 75 k-points, bands at 3 k-points): 37 s on 16 vCPUs (AMD EPYC).", "Our DFT code, r²SCAN single point with band energies (8 atoms, 147 k-points, bands at 4 k-points): 7 s on 4 vCPUs (AMD EPYC).", "Our DFT code, r²SCAN DFPT Γ-point phonons, permittivity and Born charges with their ground state (8 atoms, 147 k-points, 8×8×8 k-mesh for the density and further k-points of its own for the field's response): 43 s on 16 vCPUs (AMD EPYC).", "Our DFT code, r²SCAN DFPT Γ-point phonons with their ground state (8 atoms, 600 k-points): 47 s on 16 vCPUs (AMD EPYC).", "pydefect, finite-size charge corrections, 14 runs: 2 to 4 s each on 4 vCPUs (AMD EPYC), summing to 38 s.", "Its runs, timed or not, include those on the perfect crystal, and the semilocal search for the defect's structures."]}}